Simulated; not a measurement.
{"formula": "Zn", "space_group": "P6_3/mmc", "property": "the optical frequencies, with the atoms that move in each", "method": {"name": "lattice dynamics at Γ, starting from the crystal as relaxed in r²SCANh", "program": "our DFT code", "run_in": "r²SCANh", "as_run": ["Our DFT code calculated the vibrations at Γ from displacements in r²SCANh, for the relaxed crystal. No second code here has checked a metal's vibrations in a hybrid."], "in_general": "The harmonic frequencies at the zone centre of the primitive cell are calculated in the ground state's own method and magnetic order, for a metal or an insulator. They leave out the longitudinal shift, anharmonicity and the rest of the zone, so they can't show that a crystal is stable. Against 15 or more crystals' measurements, r²SCAN's and HSE06's highest frequency was typically 2 or 3% off, more if soft. Our DFT code gives the force constants, or VASP the forces on displaced atoms, from which our own scripts take them. The scripts impose the crystal's symmetry and the acoustic sum rule, and find the modes."}, "notes": ["Our DFT code calculated the vibrations at Γ from displacements in r²SCANh, for the relaxed crystal. No second code here has checked a metal's vibrations in a hybrid."], "values": {"lowest_optical_vibration_at_Γ_in_cm⁻¹": 75, "highest_vibration_at_Γ_without_the_longitudinal_shift_in_cm⁻¹": 132}, "structure": {"cell": {"a": 2.603, "c": 4.983}, "sites": [["Zn", "2c", "1/3", "2/3", 0.25]], "relaxed_in": "r²SCANh", "starting_structure": "a measured one from the Crystallography Open Database"}, "notes_on_the_results": {"notes": ["Optical vibrations at Γ in cm⁻¹: 75 (×2), 132.", "The root mean square of all the frequencies at Γ, with the three acoustic ones as zero, is 69 cm⁻¹."]}, "run_times": {"this_calculation": ["Our DFT code, r²SCANh finite-difference Γ-point phonons with their ground state (2 atoms, 8,125 k-points): 5.3 min on 32 vCPUs (AMD EPYC).", "Our DFT code, r²SCAN single point with band energies (2 atoms, 1,800 k-points, bands at 479 k-points): 3 s on 4 vCPUs (AMD EPYC).", "Together these used 2.9 vCPU-hours."]}}